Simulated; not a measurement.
{"material": "amorphous SiO₂/largely crystalline HfO₂ with an oxide layer of 75% Ta and 25% Sr", "family": "dipole layers between amorphous silica and largely crystalline hafnia", "design": {"dopant": "Ta", "codopant": "Sr", "share": 25}, "added_cations_1e14_per_cm2": {"Sr": 1.81, "Ta": 5.44}, "method": "Learned potentials made this structure. NEP89 quenched the two films, and PET-MAD relaxed them, and then, with every mass set to 25 u, melted the middle of the stack at 5000 K, held it at 3200 K for 4.5 ps, cooled it to 1400 K in 9 ps and then to 100 K, and relaxed it. r²SCAN at 500 eV (PAW, Γ point, dipole correction) then relaxed it for up to 12 steps, towards 0.12 eV/Å. Atoms tagged 0 stayed where the potentials put them, and those tagged 2 moved as one body. The undoped stacks' and crystalline oxides' values were calculated beforehand in the DFT code, with the same PAW files. A threshold shift is the vacuum step of a blank, which is the same stack with a layer of HfO₂, less this stack's.", "check_against_measurements": "This method missed its check: for six elements, differences between mean shifts were 0.32 V off, where 0.25 was allowed and predicting no change gives 0.44. That supports a large change's direction, and not its size. The other quantities are unchecked. Measured with Sr alone, in other stacks: the most negative of five caps of unknown dose (Kirsch et al., Applied Physics Letters, 2008), whose shifts were 0.25 to 0.6 V in size (Sivasubramani et al., VLSI Symposium 2007).", "limits": "There is no silicon channel, gate metal or fixed charge, and the layer was put at the interface by hand. The potentials have no explicit long-range electrostatics. PET-MAD's energies favour large dipoles more than r²SCAN's do, so it probably exaggerates differences between layers. The slab's free faces can set its gap. The melt's height is fixed by an assumed volume for each oxide, which the added thickness mostly repeats.", "note": "This is one small glass. Its step scatters from glass to glass by 0.6 to 1.2 V, depending on the layer, so only the mean of many is a prediction. A state's shares are as the DFT code divides it among the atoms, and another division would give other shares.", "zero_of_the_shifts": "The blank only adds HfO₂ to HfO₂, which should shift nothing, yet its vacuum step lies 0.26 ± 0.05 V from that of the stack with no layer, for an unknown cause. So the zero of these shifts is unsure by about that much, and those from the blank were mostly more negative than the measured ones.", "threshold_shift_of_all_cells_V": {"mean": -0.465, "standard_error": 0.065, "cells": 127, "mean_from_the_stack_with_no_layer": -0.205}, "r2SCAN": {"vacuum_step_hafnia_less_silica_eV": -0.787, "slab_gap_eV": 3.412, "highest_filled_state_shares": {"Si": 0.0, "O": 0.95, "Hf": 0.05, "Ta": 0.0, "Sr": 0.0}, "lowest_empty_state_shares": {"Si": 0.0, "O": 0.38, "Hf": 0.21, "Ta": 0.41, "Sr": 0.0}, "threshold_shift_V": -0.997, "largest_force_left_eV_per_angstrom": 0.094, "dopants": {"Sr": {"effective_coordination_number": 5.57, "oxygen_bond_angstrom": 2.603, "share_of_its_oxygens_on_Si": 0.55, "share_of_its_oxygens_on_Hf": 0.64}, "Ta": {"effective_coordination_number": 4.76, "oxygen_bond_angstrom": 1.912, "share_of_its_oxygens_on_Si": 0.19, "share_of_its_oxygens_on_Hf": 0.7}}, "Si_O_Si_bridges": 42, "oxygens_on_one_Si": 11, "O_O_bonds": 0}, "structure_from_the_learned_potentials": {"cell_angstrom": [10.5, 10.5, 30.0], "elements": "Si Si Si O O Si O Si O O O O O Si O Si O Si O O O Si O O Si O O O O O Si Si Si O Si Si O Si O O O O Si O Si O O O O O Si Si O O O Si Si O O O Si O O Si O O O O O O O O O O Hf O Hf Hf Hf O O Hf O O O O O O Hf Hf O Hf Hf O O Hf Hf O O Hf Hf Hf O O O Hf O Hf O Hf Hf O O O O O Hf O O Hf O O O O O O O O O O Hf O O O O O Hf O O Hf O O O Hf O O O O Ta O Ta O O O O Ta O O Ta O Ta O O Sr O O Ta O Sr", "tags": "0111111110000101010111011111001000110011111001111100000000010000100101112111222211211221122121221212212121112212111211221111212112112221212222211111111111111111111111111", "positions_angstrom": [[6.223, 4.49, 6.729], [5.068, 4.26, 11.097], [7.55, 3.606, 9.411], [2.133, 5.332, 11.717], [8.804, 7.637, 13.374], [2.497, 5.416, 10.137], [1.191, 4.771, 9.417], [1.438, 6.509, 12.591], [3.984, 4.756, 9.954], [4.187, 0.811, 6.078], [7.568, 8.087, 6.18], [6.368, 3.982, 8.257], [7.666, 4.291, 5.981], [5.911, 5.803, 13.581], [9.73, 7.758, 7.661], [4.459, 1.614, 12.115], [4.166, 2.169, 8.273], [7.29, 0.697, 12.495], [9.373, 4.705, 7.916], [2.762, 5.104, 18.538], [5.116, 8.38, 20.397], [3.425, 6.504, 17.869], [4.89, 8.663, 6.534], [2.753, 7.684, 18.74], [7.405, 8.193, 12.84], [5.424, 5.532, 12.031], [7.572, 5.674, 9.819], [7.409, 0.431, 10.911], [3.679, 10.112, 8.372], [10.27, 10.38, 7.389], [7.587, 0.476, 9.315], [9.988, 9.17, 8.403], [6.169, 7.696, 6.989], [6.127, 0.39, 8.554], [7.116, 7.141, 9.857], [3.104, 6.017, 14.857], [9.416, 6.224, 5.632], [9.2, 7.764, 6.127], [9.202, 3.747, 10.086], [3.195, 1.044, 12.947], [7.109, 4.892, 14.08], [0.89, 7.591, 11.467], [1.76, 8.249, 10.219], [8.571, 9.499, 9.08], [10.389, 3.931, 8.928], [7.222, 7.987, 11.19], [7.993, 2.005, 8.922], [6.485, 3.502, 10.692], [2.61, 6.984, 9.642], [7.379, 9.749, 13.203], [9.216, 4.729, 6.285], [3.746, 9.859, 6.752], [6.428, 7.874, 8.613], [5.076, 3.48, 6.124], [2.205, 9.547, 6.211], [0.645, 10.102, 6.056], [0.906, 2.618, 6.386], [0.977, 9.071, 9.023], [0.717, 1.18, 5.584], [4.266, 3.2, 12.008], [3.995, 2.358, 6.652], [5.842, 6.102, 6.691], [2.51, 2.918, 6.26], [4.596, 0.791, 9.035], [4.449, 0.952, 10.621], [0.59, 2.769, 8.006], [10.373, 3.712, 5.71], [2.55, 9.406, 11.011], [10.183, 8.895, 5.361], [4.685, 5.627, 14.667], [5.834, 1.284, 12.856], [2.24, 4.685, 14.879], [9.725, 4.608, 22.817], [7.949, 6.094, 20.973], [6.106, 6.473, 19.947], [2.981, 6.717, 16.324], [0.976, 0.473, 23.11], [6.225, 8.382, 24.207], [2.721, 3.135, 24.209], [6.225, 9.855, 22.818], [4.031, 3.307, 20.757], [9.859, 2.632, 20.619], [6.224, 1.883, 22.625], [9.536, 1.411, 19.109], [5.034, 10.27, 18.364], [4.473, 1.838, 24.582], [0.975, 1.843, 24.582], [9.198, 8.433, 19.929], [2.774, 1.457, 20.199], [9.724, 3.137, 24.21], [2.726, 9.858, 22.824], [9.79, 6.563, 20.392], [6.222, 3.134, 24.209], [0.999, 0.871, 15.879], [0.975, 7.091, 24.583], [9.728, 8.386, 24.211], [1.718, 2.94, 15.64], [2.725, 1.886, 22.624], [3.431, 10.141, 16.298], [4.474, 0.472, 23.109], [4.472, 5.72, 23.103], [9.867, 0.996, 14.502], [6.228, 7.132, 22.62], [0.734, 3.619, 17.248], [7.97, 1.839, 24.581], [0.086, 9.971, 19.783], [1.229, 8.637, 20.742], [7.903, 1.446, 17.697], [7.976, 7.089, 24.576], [0.974, 5.725, 23.107], [6.166, 10.182, 20.042], [0.971, 4.286, 24.636], [4.425, 0.506, 20.966], [8.092, 3.25, 21.13], [8.277, 3.559, 17.431], [4.473, 4.28, 24.631], [6.223, 3.002, 20.704], [1.466, 3.166, 20.325], [9.731, 1.888, 22.626], [2.725, 8.384, 24.209], [4.081, 6.027, 20.876], [2.594, 7.003, 13.65], [7.604, 9.933, 18.317], [10.304, 9.359, 17.836], [7.973, 4.281, 24.632], [9.85, 4.498, 19.597], [9.727, 9.858, 22.823], [9.855, 6.591, 18.29], [6.517, 1.682, 19.332], [6.224, 4.605, 22.817], [3.097, 7.98, 20.686], [0.872, 0.874, 21.04], [4.476, 7.087, 24.576], [2.723, 7.135, 22.623], [9.735, 7.137, 22.624], [1.867, 0.045, 18.803], [7.973, 5.72, 23.105], [1.235, 5.82, 20.974], [2.722, 4.608, 22.821], [7.974, 0.47, 23.11], [4.477, 9.528, 24.634], [7.973, 9.53, 24.635], [0.977, 9.534, 24.639], [1.583, 9.751, 16.814], [3.559, 2.075, 18.489], [9.685, 5.55, 15.901], [7.824, 0.193, 21.073], [8.455, 1.627, 13.09], [9.844, 7.168, 14.94], [4.987, 6.33, 18.047], [2.703, 4.6, 20.336], [6.2, 7.411, 13.549], [6.139, 4.557, 19.525], [0.183, 2.757, 14.263], [0.186, 6.017, 13.466], [8.586, 8.346, 17.938], [7.269, 7.18, 18.534], [0.699, 8.271, 15.52], [4.415, 1.054, 17.143], [8.512, 7.983, 16.071], [9.774, 4.668, 17.658], [6.125, 1.819, 16.708], [0.981, 1.466, 11.015], [5.958, 4.348, 16.67], [3.568, 2.396, 15.886], [8.704, 0.795, 16.045], [1.7, 0.268, 12.06], [0.372, 10.244, 13.264], [9.068, 4.05, 12.812]]}, "structure_after_r2SCAN": {"cell_angstrom": [10.5, 10.5, 30.0], "elements": "Si Si Si O O Si O Si O O O O O Si O Si O Si O O O Si O O Si O O O O O Si Si Si O Si Si O Si O O O O Si O Si O O O O O Si Si O O O Si Si O O O Si O O Si O O O O O O O O O O Hf O Hf Hf Hf O O Hf O O O O O O Hf Hf O Hf Hf O O Hf Hf O O Hf Hf Hf O O O Hf O Hf O Hf Hf O O O O O Hf O O Hf O O O O O O O O O O Hf O O O O O Hf O O Hf O O O Hf O O O O Ta O Ta O O O O Ta O O Ta O Ta O O Sr O O Ta O Sr", "tags": "0111111110000101010111011111001000110011111001111100000000010000100101112111222211211221122121221212212121112212111211221111212112112221212222211111111111111111111111111", "positions_angstrom": [[6.223, 4.49, 6.729], [5.053, 4.252, 11.036], [7.549, 3.592, 9.408], [2.151, 5.293, 11.619], [8.74, 7.579, 13.192], [2.52, 5.401, 10.047], [1.192, 4.798, 9.337], [1.382, 6.447, 12.458], [3.998, 4.725, 9.861], [4.187, 0.811, 6.078], [7.568, 8.087, 6.18], [6.368, 3.982, 8.257], [7.666, 4.291, 5.981], [5.826, 5.791, 13.501], [9.73, 7.758, 7.661], [4.391, 1.627, 12.102], [4.166, 2.169, 8.273], [7.202, 0.674, 12.482], [9.373, 4.705, 7.916], [2.592, 4.962, 18.315], [4.941, 8.216, 20.181], [3.255, 6.371, 17.688], [4.89, 8.663, 6.534], [2.581, 7.551, 18.553], [7.316, 8.18, 12.802], [5.383, 5.56, 11.93], [7.571, 5.671, 9.815], [7.344, 0.408, 10.903], [3.679, 10.112, 8.372], [10.27, 10.38, 7.389], [7.581, 0.464, 9.32], [9.988, 9.17, 8.403], [6.169, 7.696, 6.989], [6.127, 0.39, 8.554], [7.065, 7.119, 9.864], [2.989, 5.943, 14.709], [9.416, 6.224, 5.632], [9.2, 7.764, 6.127], [9.202, 3.742, 10.079], [3.095, 1.074, 12.889], [7.0, 4.847, 13.992], [0.855, 7.525, 11.332], [1.787, 8.214, 10.164], [8.571, 9.499, 9.08], [10.389, 3.931, 8.928], [7.091, 8.007, 11.163], [7.998, 1.995, 8.934], [6.478, 3.487, 10.678], [2.65, 6.971, 9.56], [7.316, 9.729, 13.199], [9.216, 4.729, 6.285], [3.746, 9.859, 6.752], [6.428, 7.874, 8.613], [5.076, 3.48, 6.124], [2.205, 9.547, 6.211], [0.645, 10.102, 6.056], [0.906, 2.618, 6.386], [0.977, 9.071, 9.023], [0.717, 1.18, 5.584], [4.248, 3.216, 11.97], [3.995, 2.358, 6.652], [5.842, 6.102, 6.691], [2.51, 2.918, 6.26], [4.596, 0.791, 9.035], [4.41, 0.949, 10.613], [0.59, 2.769, 8.006], [10.373, 3.712, 5.71], [2.587, 9.337, 10.991], [10.183, 8.895, 5.361], [4.571, 5.566, 14.533], [5.749, 1.257, 12.859], [2.142, 4.599, 14.724], [9.554, 4.416, 22.572], [7.778, 5.923, 20.728], [5.926, 6.312, 19.738], [2.818, 6.652, 16.158], [0.805, 0.28, 22.865], [6.054, 8.189, 23.962], [2.55, 2.942, 23.964], [6.054, 9.663, 22.573], [3.863, 3.127, 20.516], [9.696, 2.467, 20.389], [6.053, 1.69, 22.379], [9.386, 1.267, 18.871], [4.919, 10.089, 18.099], [4.302, 1.646, 24.337], [0.804, 1.651, 24.337], [9.032, 8.25, 19.701], [2.606, 1.287, 19.979], [9.554, 2.944, 23.964], [2.555, 9.666, 22.578], [9.618, 6.38, 20.157], [6.051, 2.941, 23.964], [0.898, 0.767, 15.747], [0.804, 6.899, 24.338], [9.557, 8.193, 23.966], [1.647, 2.831, 15.468], [2.554, 1.693, 22.379], [3.288, 10.009, 16.049], [4.303, 0.279, 22.864], [4.301, 5.527, 22.857], [9.82, 0.883, 14.354], [6.057, 6.939, 22.375], [0.607, 3.475, 17.05], [7.8, 1.646, 24.335], [-0.112, 9.801, 19.574], [1.038, 8.475, 20.542], [7.768, 1.293, 17.466], [7.805, 6.896, 24.331], [0.803, 5.532, 22.861], [6.017, 10.009, 19.793], [0.8, 4.093, 24.391], [4.25, 0.316, 20.722], [7.927, 3.077, 20.904], [8.125, 3.402, 17.178], [4.302, 4.087, 24.385], [6.058, 2.844, 20.472], [1.305, 2.997, 20.09], [9.56, 1.695, 22.38], [2.554, 8.191, 23.964], [3.91, 5.858, 20.648], [2.503, 6.965, 13.53], [7.473, 9.794, 18.102], [10.158, 9.18, 17.626], [7.802, 4.088, 24.386], [9.686, 4.329, 19.366], [9.556, 9.665, 22.577], [9.64, 6.415, 18.053], [6.35, 1.518, 19.11], [6.053, 4.413, 22.572], [2.917, 7.851, 20.49], [0.696, 0.707, 20.81], [4.305, 6.894, 24.331], [2.552, 6.942, 22.377], [9.564, 6.945, 22.378], [1.71, -0.143, 18.616], [7.802, 5.528, 22.86], [1.07, 5.648, 20.736], [2.55, 4.415, 22.576], [7.803, 0.277, 22.864], [4.306, 9.336, 24.389], [7.802, 9.337, 24.39], [0.806, 9.341, 24.394], [1.464, 9.611, 16.65], [3.384, 1.868, 18.252], [9.583, 5.383, 15.662], [7.698, -0.002, 20.817], [8.368, 1.618, 13.033], [9.74, 7.044, 14.762], [4.815, 6.182, 17.853], [2.538, 4.433, 20.112], [6.128, 7.393, 13.532], [5.979, 4.394, 19.287], [0.16, 2.629, 14.073], [0.107, 5.924, 13.271], [8.418, 8.19, 17.723], [7.063, 7.086, 18.336], [0.568, 8.182, 15.317], [4.291, 0.893, 16.905], [8.371, 7.821, 15.852], [9.621, 4.5, 17.424], [6.007, 1.649, 16.475], [1.006, 1.392, 10.801], [5.776, 4.172, 16.476], [3.511, 2.31, 15.683], [8.602, 0.627, 15.845], [1.672, 0.243, 11.931], [0.281, 10.189, 13.047], [8.999, 4.01, 12.794]]}, "run_times": ["melt and quench of 2 cells with the learned potential PET-MAD, 64 runs (169 atoms): 2,132 to 3,980 s each on 4 vCPUs (AMD EPYC, Intel Xeon).", "r²SCAN relaxation, 128 runs (169 atoms): 130 to 752 s each on 16 vCPUs (AMD EPYC, Intel Xeon).", "HSE06 single point, 4 runs (169 atoms): 419 to 652 s each on 16 vCPUs (AMD EPYC)."]}